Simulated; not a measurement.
{"material": "amorphous Si₀.₉Mg₀.₁O₁.₉ on monolayer WS₂", "family": "amorphous insulators on monolayer channels", "design": {"channel": "WS2", "host": "Si", "guest": "Mg", "share": 0.1, "nitrogen": 0}, "what": "one periodic stack of amorphous Si₀.₉Mg₀.₁O₁.₉ and monolayer WS₂, with two interfaces", "formula": "Mg4W12H8O88S24Si40", "method": "A stack is periodic, with one perfect trigonal prismatic sheet of 12 formula units between the two faces of a film of the insulator. The film was melted and quenched alone by the learned potential PET-MAD, with every mass set to 25 u, and four hydrogens on each face, which extra anions balance (two H₂O in an oxide). Restraints kept it within 21 Å, the anions apart, and each hydrogen on an anion near its face. That potential, with D3's dispersion, laid the sheet on the film and set the stack's height. Then r²SCAN+rVV10 relaxed its atoms for up to about eight steps at Γ, and r²SCAN at one other k-point lined up the sheet and the film's middle by the potentials at their atoms. The insulator's edges are medians over 6 cells of the glass alone, which PET-MAD quenched and r²SCAN relaxed. They are from PBE0 with 1/ε∞ of exact exchange, in one snapshot of PET-MAD's zero-point and 300 K vibrations. The sheet is cut from the 2H crystal, as r²SCAN+rVV10 relaxes that. Its edges are the free sheet's in HSE06, each moved as spin–orbit coupling moves r²SCAN's. The code is our DFT code, but for the crystal, the spin–orbit shifts and the glass's ε∞, which are VASP's.", "check_against_measurements": {"summary": "This method failed its check, against 20 barriers for holes by photoemission on MoS₂ and WS₂ of one or more layers. A change of insulator was 1.31 eV off (root mean square), where 0.5 was allowed and predicting no change gives 1.28. The values were 1.0 eV off, and the worst, one each of TiO₂ and ZnO, 2.5 eV. Three changes of channel on silica were 0.95 eV off, against 0.57. Six conduction edges by internal photoemission were from 0.4 eV too low to 1.4 eV too high. These figures are from before hydrogen was tethered to the anions in the melt. The channel's gap, which the barrier for electrons subtracts, is unchecked, as are the density, the permittivity and the bonds.", "properties": {}}, "caveats": ["The barriers rest on the dipoles of the film's faces, which the potential and the assumed amount of hydrogen set, and the standard errors leave that out. The potential feels no long-range field, and nothing keeps a film unpolarised. So a stack's barriers are for the film's middle, between faces whose own can differ by 2 eV. An insulator that is grown on a sheet may meet it quite differently, and its screening of the sheet's gap isn't included.", "A stack has a gap if r²SCAN gives it over 0.3 eV at its one k-point. The others are averaged in, and the mean is unsound if they are the majority.", "By our own rule, a cell is partly crystallised if its cations' strongest Bragg peak is over half a perfect crystal's. Glassy ones have 0.15 to 0.4 of it, and some lie between.", "The hybrid's gaps of these glasses can miss those of real films by about 2 eV either way. Silica's is 9.9 eV against a measured 8.9 (Afanas'ev and Stesmans, 2000).", "The quick quench leaves defects in some films, such as molecules of water, or silicon with under four anions."], "against_photoemission": "This very pair wasn't compared. In the check's SiO₂ on monolayer WS₂, the barrier for holes is 0.97 eV above one group's measured value. In the check's SiO₂ on multilayer WS₂, the insulator's conduction edge over the channel's valence edge is 0.59 eV above one group's measured value, and the barrier for holes is 0.85 eV above one group's measured value. This design may miss by another amount.", "this_stack": {"electron_barrier_ev": 2.932, "hole_barrier_ev": 3.839, "r2scan_gap_at_one_k_point_ev": 2.174}, "mean_of_all_stacks": {"electron_barrier_ev": 2.472, "hole_barrier_ev": 4.305, "percent_with_a_gap": 100.0}, "partly_crystallised": false, "strongest_bragg_peak_of_the_cations": 0.199, "closest_pair_across_without_hydrogen": {"atoms": "S–Mg", "angstrom": 2.71}, "hydrogens_on_no_anion": 0, "oxygens_with_two_or_more_hydrogens": 1, "silicons_with_under_four_anions": 0, "quench_ps": 13.8, "structure_from_learned_potential": {"lattice_angstrom": [[10.97, 0.0, 0.0], [-5.485, 9.5, 0.0], [0.0, 0.0, 26.329]], "sites_fractional": [["W", 0.1726, 0.6802, 0.0484], ["S", 0.8384, 0.3477, 0.9891], ["S", 0.8382, 0.346, 0.1073], ["W", 0.3395, 0.013, 0.0469], ["S", 0.0062, 0.6802, 0.9892], ["S", 0.0068, 0.6808, 0.1081], ["W", 0.172, 0.1797, 0.0475], ["S", 0.8386, 0.8468, 0.9895], ["S", 0.8414, 0.8486, 0.1083], ["W", 0.3387, 0.5137, 0.0478], ["S", 0.0047, 0.1785, 0.9894], ["S", 0.0058, 0.1818, 0.1069], ["W", 0.5059, 0.8466, 0.0479], ["S", 0.1722, 0.5137, 0.9892], ["S", 0.1721, 0.5129, 0.1076], ["W", 0.5053, 0.3466, 0.0475], ["S", 0.1718, 0.013, 0.988], ["S", 0.1754, 0.0147, 0.1063], ["W", 0.6723, 0.6798, 0.049], ["S", 0.3384, 0.3466, 0.988], ["S", 0.3377, 0.3474, 0.1059], ["W", 0.8387, 0.0137, 0.0487], ["S", 0.5062, 0.6796, 0.9893], ["S", 0.5051, 0.6804, 0.1076], ["W", 0.6721, 0.1798, 0.0476], ["S", 0.3387, 0.8449, 0.9884], ["S", 0.34, 0.8483, 0.107], ["W", 0.8389, 0.5142, 0.0486], ["S", 0.5062, 0.1803, 0.9878], ["S", 0.5054, 0.1795, 0.1061], ["W", 0.0068, 0.847, 0.0483], ["S", 0.6726, 0.5146, 0.989], ["S", 0.6704, 0.5118, 0.1077], ["W", 0.0052, 0.3469, 0.048], ["S", 0.6731, 0.0133, 0.9889], ["S", 0.6717, 0.0141, 0.1075], ["O", 0.8905, 0.6692, 0.492], ["Si", 0.6382, 0.8718, 0.6162], ["O", 0.1444, 0.207, 0.8676], ["O", 0.9785, 0.2471, 0.8019], ["O", 0.9535, 0.7904, 0.7518], ["O", 0.7823, 0.3092, 0.2443], ["Si", 0.6707, 0.3127, 0.4594], ["O", 0.0678, 0.3655, 0.7141], ["Si", 0.3747, 0.6937, 0.676], ["O", 0.1727, 0.7748, 0.8035], ["Si", 0.0943, 0.0574, 0.5321], ["Si", 0.2397, 0.9371, 0.7853], ["O", 0.0425, 0.6651, 0.5788], ["O", 0.0615, 0.0388, 0.4701], ["Si", 0.2121, 0.4611, 0.2837], ["O", 0.3762, 0.237, 0.1975], ["O", 0.5754, 0.2112, 0.4133], ["O", 0.6773, 0.4089, 0.7389], ["O", 0.8044, 0.8172, 0.8256], ["O", 0.3241, 0.4104, 0.6149], ["Si", 0.416, 0.9823, 0.7233], ["O", 0.2447, 0.3776, 0.2315], ["O", 0.6595, 0.7856, 0.3322], ["O", 0.5077, 0.7333, 0.6386], ["Mg", 0.351, 0.4884, 0.7754], ["Si", 0.5766, 0.6961, 0.5322], ["Si", 0.642, 0.3245, 0.5676], ["O", 0.8298, 0.3536, 0.4442], ["O", 0.4216, 0.6704, 0.5193], ["O", 0.2539, 0.9591, 0.723], ["O", 0.4077, 0.8411, 0.7039], ["O", 0.775, 0.4799, 0.5612], ["O", 0.3732, 0.7344, 0.8411], ["Si", 0.4131, 0.147, 0.3995], ["O", 0.9741, 0.4538, 0.6381], ["Si", 0.0293, 0.391, 0.7707], ["O", 0.8692, 0.0506, 0.873], ["O", 0.3253, 0.0966, 0.4514], ["O", 0.7613, 0.8925, 0.2373], ["O", 0.2864, 0.7413, 0.3833], ["O", 0.6373, 0.9391, 0.8128], ["O", 0.5656, 0.5796, 0.5712], ["O", 0.1809, 0.6421, 0.478], ["Si", 0.0877, 0.6192, 0.632], ["Si", 0.248, 0.2421, 0.3406], ["O", 0.4677, 0.5173, 0.8399], ["Mg", 0.5155, 0.1552, 0.8477], ["O", 0.5811, 0.946, 0.2928], ["Si", 0.2056, 0.6617, 0.8307], ["Si", 0.7167, 0.9299, 0.2893], ["O", 0.0049, 0.7967, 0.2325], ["O", 0.0108, 0.8917, 0.6567], ["Mg", 0.4493, 0.7706, 0.3223], ["Si", 0.675, 0.5321, 0.7059], ["O", 0.9311, 0.2075, 0.4018], ["Si", 0.8096, 0.7081, 0.7865], ["O", 0.614, 0.8242, 0.8908], ["Si", 0.9861, 0.7282, 0.2909], ["O", 0.6579, 0.8513, 0.5562], ["O", 0.6555, 0.6882, 0.4817], ["O", 0.4983, 0.3246, 0.5808], ["O", 0.8892, 0.7796, 0.3178], ["O", 0.2453, 0.3864, 0.3306], ["Si", 0.7682, 0.4228, 0.7911], ["O", 0.2608, 0.1841, 0.2857], ["O", 0.1118, 0.6082, 0.8817], ["O", 0.1318, 0.8516, 0.4214], ["Si", 0.2613, 0.201, 0.8287], ["O", 0.1339, 0.7963, 0.3212], ["Si", 0.9787, 0.321, 0.662], ["O", 0.8209, 0.1986, 0.6767], ["O", 0.8212, 0.6246, 0.675], ["Si", 0.7893, 0.784, 0.3629], ["O", 0.1658, 0.9538, 0.527], ["O", 0.19, 0.0278, 0.8166], ["O", 0.0507, 0.2706, 0.6189], ["Si", 0.6648, 0.1441, 0.6547], ["O", 0.4186, 0.0061, 0.7868], ["O", 0.3146, 0.6224, 0.2819], ["Si", 0.236, 0.209, 0.2276], ["O", 0.3603, 0.5832, 0.7158], ["O", 0.7806, 0.8951, 0.6432], ["O", 0.8497, 0.7418, 0.5806], ["O", 0.6269, 0.24, 0.5147], ["O", 0.0814, 0.7042, 0.6814], ["O", 0.9948, 0.3218, 0.8968], ["O", 0.4901, 0.9923, 0.8863], ["O", 0.5492, 0.4726, 0.6657], ["O", 0.2831, 0.5193, 0.4398], ["Si", 0.9722, 0.7576, 0.693], ["O", 0.0468, 0.4081, 0.2776], ["Si", 0.7447, 0.6189, 0.4602], ["O", 0.9233, 0.5627, 0.2829], ["O", 0.6518, 0.4493, 0.4607], ["Si", 0.1676, 0.9729, 0.4648], ["Si", 0.9991, 0.2046, 0.8587], ["O", 0.2463, 0.647, 0.6338], ["Si", 0.9024, 0.8827, 0.6138], ["O", 0.6981, 0.2976, 0.8295], ["Si", 0.9105, 0.3426, 0.3953], ["O", 0.1738, 0.5201, 0.7973], ["O", 0.863, 0.9282, 0.3958], ["O", 0.1958, 0.2196, 0.5464], ["Mg", 0.9274, 0.9276, 0.2068], ["O", 0.1023, 0.1279, 0.3656], ["O", 0.614, 0.0023, 0.6229], ["O", 0.6758, 0.2588, 0.6154], ["O", 0.8339, 0.3358, 0.342], ["O", 0.406, 0.2483, 0.8585], ["Si", 0.7418, 0.9095, 0.8488], ["O", 0.9697, 0.0062, 0.5719], ["Si", 0.2241, 0.8512, 0.3728], ["Si", 0.2673, 0.5642, 0.5], ["O", 0.6741, 0.6435, 0.7475], ["Si", 0.1984, 0.598, 0.4199], ["O", 0.3573, 0.0063, 0.3639], ["O", 0.7647, 0.6584, 0.4001], ["O", 0.0582, 0.4921, 0.3899], ["O", 0.382, 0.2616, 0.3724], ["O", 0.0921, 0.1043, 0.2036], ["Si", 0.1839, 0.335, 0.5813], ["Si", 0.485, 0.4486, 0.6094], ["O", 0.8073, 0.5775, 0.8155], ["Si", 0.5137, 0.8786, 0.8588], ["O", 0.2766, 0.2917, 0.7799], ["Si", 0.9379, 0.084, 0.3707], ["O", 0.1764, 0.4429, 0.5401], ["O", 0.8602, 0.0616, 0.3161], ["O", 0.5476, 0.116, 0.6976], ["Si", 0.8965, 0.6404, 0.5536], ["Si", 0.8972, 0.4031, 0.2869], ["O", 0.9183, 0.4448, 0.7696], ["H", 0.0308, 0.7531, 0.2057], ["H", 0.7255, 0.2104, 0.2525], ["H", 0.4573, 0.2594, 0.218], ["H", 0.2439, 0.4171, 0.1985], ["H", 0.4652, 0.4293, 0.8517], ["H", 0.0741, 0.5088, 0.8895], ["H", 0.9012, 0.3009, 0.906], ["H", 0.5142, 0.5925, 0.8641]]}, "structure_after_r2scan": {"lattice_angstrom": [[10.97, 0.0, 0.0], [-5.485, 9.5, 0.0], [0.0, 0.0, 26.329]], "sites_fractional": [["W", 0.1771, 0.6867, 0.0477], ["S", 0.8432, 0.3548, 0.9881], ["S", 0.8431, 0.3526, 0.1071], ["W", 0.3443, 0.0195, 0.0463], ["S", 0.01, 0.6865, 0.9882], ["S", 0.011, 0.687, 0.1076], ["W", 0.1764, 0.186, 0.047], ["S", 0.8431, 0.8528, 0.9887], ["S", 0.8461, 0.8546, 0.1078], ["W", 0.3432, 0.5202, 0.0473], ["S", 0.0094, 0.1855, 0.9882], ["S", 0.0106, 0.1882, 0.1067], ["W", 0.5105, 0.8532, 0.0472], ["S", 0.1768, 0.5199, 0.9881], ["S", 0.1764, 0.5192, 0.1073], ["W", 0.51, 0.3532, 0.0474], ["S", 0.1766, 0.0195, 0.9869], ["S", 0.1798, 0.0203, 0.1061], ["W", 0.6762, 0.6857, 0.0484], ["S", 0.3434, 0.3534, 0.9873], ["S", 0.3419, 0.3543, 0.106], ["W", 0.8434, 0.0207, 0.0479], ["S", 0.5104, 0.6852, 0.9884], ["S", 0.5091, 0.6867, 0.1075], ["W", 0.677, 0.1864, 0.047], ["S", 0.3428, 0.851, 0.9873], ["S", 0.3444, 0.8542, 0.1068], ["W", 0.8429, 0.5203, 0.0481], ["S", 0.5111, 0.1876, 0.9871], ["S", 0.5107, 0.1856, 0.106], ["W", 0.0119, 0.8537, 0.0475], ["S", 0.6768, 0.5208, 0.9881], ["S", 0.6754, 0.5183, 0.1078], ["W", 0.0097, 0.3531, 0.0473], ["S", 0.6778, 0.0201, 0.9876], ["S", 0.6761, 0.0202, 0.1072], ["O", 0.8897, 0.6665, 0.4919], ["Si", 0.637, 0.8714, 0.6162], ["O", 0.1463, 0.2158, 0.8689], ["O", 0.9831, 0.249, 0.7998], ["O", 0.9479, 0.7856, 0.7515], ["O", 0.7805, 0.3112, 0.2439], ["Si", 0.6701, 0.3079, 0.4598], ["O", 0.0712, 0.371, 0.7129], ["Si", 0.3732, 0.6942, 0.6767], ["O", 0.1715, 0.7798, 0.8041], ["Si", 0.0909, 0.0525, 0.5325], ["Si", 0.2397, 0.9426, 0.786], ["O", 0.0419, 0.6642, 0.579], ["O", 0.0587, 0.0348, 0.4704], ["Si", 0.2087, 0.4542, 0.284], ["O", 0.372, 0.2306, 0.1965], ["O", 0.5725, 0.2065, 0.4141], ["O", 0.6758, 0.4027, 0.74], ["O", 0.7984, 0.8128, 0.8246], ["O", 0.3224, 0.4073, 0.6141], ["Si", 0.4138, 0.9829, 0.7241], ["O", 0.244, 0.3723, 0.2324], ["O", 0.6577, 0.7815, 0.3325], ["O", 0.5046, 0.735, 0.6383], ["Mg", 0.36, 0.499, 0.7779], ["Si", 0.5746, 0.6916, 0.5336], ["Si", 0.6413, 0.3219, 0.5677], ["O", 0.8283, 0.3471, 0.4441], ["O", 0.4187, 0.6632, 0.5206], ["O", 0.2528, 0.9615, 0.7234], ["O", 0.4039, 0.8412, 0.7042], ["O", 0.7741, 0.4772, 0.5606], ["O", 0.374, 0.7393, 0.8398], ["Si", 0.4102, 0.1435, 0.4003], ["O", 0.9724, 0.4509, 0.6365], ["Si", 0.0333, 0.3947, 0.7699], ["O", 0.8724, 0.0503, 0.8698], ["O", 0.3222, 0.0914, 0.4521], ["O", 0.7596, 0.8874, 0.2379], ["O", 0.2845, 0.739, 0.3841], ["O", 0.6371, 0.9414, 0.8112], ["O", 0.5669, 0.5786, 0.5736], ["O", 0.1797, 0.6388, 0.4787], ["Si", 0.086, 0.6168, 0.6322], ["Si", 0.2437, 0.2337, 0.3406], ["O", 0.4742, 0.5309, 0.8431], ["Mg", 0.5177, 0.16, 0.8498], ["O", 0.5796, 0.9424, 0.2931], ["Si", 0.206, 0.6665, 0.8304], ["Si", 0.715, 0.9258, 0.2896], ["O", 0.0017, 0.7926, 0.2333], ["O", 0.0076, 0.8855, 0.6566], ["Mg", 0.4491, 0.7669, 0.3227], ["Si", 0.671, 0.5239, 0.7065], ["O", 0.9371, 0.2069, 0.4015], ["Si", 0.8045, 0.7031, 0.7865], ["O", 0.6149, 0.8278, 0.8895], ["Si", 0.9843, 0.726, 0.2917], ["O", 0.6555, 0.8488, 0.5561], ["O", 0.6519, 0.6815, 0.4829], ["O", 0.4966, 0.3221, 0.5791], ["O", 0.8902, 0.7796, 0.3193], ["O", 0.2326, 0.3736, 0.3311], ["Si", 0.7697, 0.421, 0.7919], ["O", 0.2628, 0.1796, 0.2859], ["O", 0.1126, 0.6121, 0.8814], ["O", 0.1287, 0.8476, 0.4215], ["Si", 0.2645, 0.2081, 0.8307], ["O", 0.1336, 0.7938, 0.3212], ["Si", 0.9784, 0.3203, 0.6619], ["O", 0.8209, 0.1991, 0.6777], ["O", 0.8162, 0.6182, 0.675], ["Si", 0.787, 0.7807, 0.3637], ["O", 0.162, 0.9488, 0.5274], ["O", 0.1903, 0.0348, 0.8165], ["O", 0.0481, 0.2664, 0.6191], ["Si", 0.6649, 0.1442, 0.6554], ["O", 0.4182, 0.0094, 0.7873], ["O", 0.3152, 0.6149, 0.284], ["Si", 0.2346, 0.2031, 0.228], ["O", 0.3625, 0.5855, 0.7166], ["O", 0.7775, 0.8902, 0.6434], ["O", 0.8472, 0.7384, 0.5802], ["O", 0.6277, 0.236, 0.5152], ["O", 0.0771, 0.6987, 0.6821], ["O", 0.9803, 0.3203, 0.8935], ["O", 0.4926, 0.9955, 0.8863], ["O", 0.5448, 0.4614, 0.6663], ["O", 0.2821, 0.517, 0.44], ["Si", 0.9671, 0.7514, 0.6932], ["O", 0.0455, 0.4078, 0.2763], ["Si", 0.7425, 0.6145, 0.4607], ["O", 0.9197, 0.5597, 0.2857], ["O", 0.6515, 0.4448, 0.4609], ["Si", 0.1642, 0.9682, 0.4652], ["Si", 0.999, 0.2075, 0.8575], ["O", 0.2444, 0.6448, 0.6343], ["Si", 0.8993, 0.8782, 0.614], ["O", 0.7041, 0.2981, 0.8316], ["Si", 0.9113, 0.3388, 0.3951], ["O", 0.1753, 0.5252, 0.7969], ["O", 0.8574, 0.9242, 0.3971], ["O", 0.1931, 0.2147, 0.5465], ["Mg", 0.9241, 0.9217, 0.2059], ["O", 0.0988, 0.1144, 0.3649], ["O", 0.6179, 0.0052, 0.6222], ["O", 0.6743, 0.2593, 0.6164], ["O", 0.834, 0.3295, 0.3419], ["O", 0.4061, 0.2492, 0.8614], ["Si", 0.7415, 0.9107, 0.8471], ["O", 0.9665, 0.0023, 0.5723], ["Si", 0.222, 0.8486, 0.3731], ["Si", 0.265, 0.5594, 0.5004], ["O", 0.6682, 0.6353, 0.7477], ["Si", 0.1972, 0.5957, 0.4205], ["O", 0.3554, 0.0036, 0.3643], ["O", 0.7611, 0.6543, 0.4007], ["O", 0.0568, 0.4908, 0.3903], ["O", 0.378, 0.2578, 0.3735], ["O", 0.0884, 0.099, 0.2055], ["Si", 0.181, 0.3303, 0.5812], ["Si", 0.4829, 0.4435, 0.6098], ["O", 0.805, 0.5746, 0.8159], ["Si", 0.515, 0.8824, 0.8579], ["O", 0.2845, 0.3023, 0.7824], ["Si", 0.9367, 0.0786, 0.371], ["O", 0.1716, 0.4363, 0.5395], ["O", 0.8576, 0.057, 0.3169], ["O", 0.5466, 0.1145, 0.6978], ["Si", 0.8956, 0.6378, 0.5537], ["Si", 0.8956, 0.4006, 0.287], ["O", 0.9193, 0.4451, 0.7694], ["H", 0.0334, 0.7531, 0.2069], ["H", 0.7249, 0.2109, 0.2491], ["H", 0.4557, 0.2515, 0.2151], ["H", 0.2529, 0.4164, 0.1995], ["H", 0.472, 0.445, 0.8559], ["H", 0.0777, 0.5138, 0.8901], ["H", 0.8887, 0.3121, 0.8884], ["H", 0.5163, 0.6062, 0.8678]]}, "definitions": "The barrier for holes is the channel's valence edge less the insulator's, and that for electrons is the insulator's conduction edge less the channel's. By our own rule, the glass's valence edge passes over one filled level for every 20 anions, which in oxides usually puts it 0.2 to 0.7 eV under the highest, and with nitrogen can put it further. Its conduction edge passes over up to as many empty levels that are spread over fewer than ten atoms.", "run_times": ["r²SCAN and HSE06 on the channel in our DFT code, 2 runs (3 to 12 atoms): 22 to 28 s each on 16 vCPUs (AMD EPYC, Intel Xeon).", "melt, quench and vibrations of the glass with PET-MAD, 6 runs (116 atoms): 1,085 to 1,237 s each on 4 vCPUs (Intel Xeon).", "r²SCAN relaxation of the glass in our DFT code, 6 runs (116 atoms): 180 to 485 s each on 16 vCPUs (AMD EPYC, Intel Xeon).", "levels of the glass in our DFT code, once with HSE06 and twice with dielectric-dependent PBE0, 6 runs (116 atoms): 208 to 313 s each on 16 vCPUs (AMD EPYC).", "melt and quench of the film with PET-MAD, 16 runs (140 atoms): 2,086 to 3,187 s each on 4 vCPUs (AMD EPYC).", "relaxation of the sheet on the film with PET-MAD and D3, 16 runs (176 atoms): 417 to 777 s each on 4 vCPUs (AMD EPYC).", "r²SCAN+rVV10 relaxation of the stack in our DFT code, 16 runs (176 atoms): 68 to 147 s each on 16 vCPUs (AMD EPYC, Intel Xeon)."]}